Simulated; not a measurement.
{"formula": "Rb2Cu3AcF12", "space_group": "R-3m", "property": "band gap", "method": {"name": "HSE06, without phonons or spin–orbit coupling", "program": "dft", "known_error": "In our tests HSE06 and r²SCAN disagreed on which magnets are half-metals, as on Co₂MnSi and Co₂FeSi, and we have no test of one spin's gap against measurement."}, "notes": ["HSE06 exaggerates a metal's splitting of the spins, and can make a half-metal of one that really has no such gap, or no moments.", "The calculation keeps the crystal's symmetry, so it could miss a gap that needs orbitals or charges to order, or atoms to pair.", "The remaining notes are on the crystal's structure and ground state.", "Without a U, r²SCAN can turn an insulating oxide or halide with moments into a metal.", "r²SCAN can give a metal moments that are too large, or that the real one lacks, and can choose the wrong order."], "caution": "The crystal's structure or ground state is in some doubt; see the notes after the results.", "values": {"band_gap_eV": 0.0, "gap_of_one_spin_eV": 7.48}, "structure": {"cell": {"a": 7.595, "c": 16.296}, "sites": [["Rb", "6c", 0, 0, 0.3939], ["Cu", "9d", 0.5, 0, 0.5], ["Ac", "3a", 0, 0, 0], ["F", "18h", 0.1219, 0.8781, 0.1428], ["F", "18h", 0.1496, 0.8504, 0.7191]], "relaxed_in": "r²SCAN", "starting_structure": "a calculated one from the Alexandria database"}, "ground_state": {"method": "r²SCAN", "program": "dft", "energy_above_hull_meV_per_atom": 25, "band_gap_eV": 0.0, "band_gap_with_spin_orbit_eV": 0.0, "magnetic_order": "ferromagnetic", "kind_of_order_is_decided_in_this_method": false}, "notes_on_the_results": {"notes": ["The bands touch, cross or nearly do, so any gap is under 0.05 eV.", "The band edges aren't followed once the gap has closed, so how far the bands overlap or have crossed is unknown.", "It is a half-metal in HSE06: the majority spin has a gap of 7.48 eV, with the Fermi level about 1.5 eV above the gap's lower edge.", "In r²SCAN it is a half-metal too.", "The remaining notes are on the crystal's structure and ground state.", "The magnetic order is undecided, since the lowest states are too close to rank with confidence."]}, "run_times": {"this_property": ["HSE06 single point with band energies, 2 runs (18 atoms, 3×3×3 k-mesh, bands at 5 k-points, spin-polarised): 50 to 74 s each on 32 vCPUs (Intel Xeon).", "PBEsol+U single point, 2 runs (18 atoms, 16 k-points, spin-polarised): 17 to 19 s each on 4 vCPUs (Intel Xeon).", "PBEsol+U search for the lowest filling of the orbitals (18 atoms, 16 k-points, spin-polarised, light settings): 12 s on 4 vCPUs (Intel Xeon).", "Together these used 69 vCPU-minutes."]}}